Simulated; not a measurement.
{"formula": "Pd12Au3Sb", "space_group": "P4/mmm", "property": "magnetic moments under pressure", "method": {"name": "r²SCAN, from cells of slightly less and more volume with the shape and atoms relaxed, at 0 K", "program": "dft", "known_error": "In our tests of r²SCAN on three strongly magnetic metals, the net moment's fall with pressure was within 12% of the measured one in two of them, but three times too small in YFe₂, and in 29 crystals whose d ln m/d ln V was 1 or more, another meta-GGA found no magnetic order in half, and typically differed by a factor of two in the rest."}, "notes": ["The values leave out spin–orbit coupling."], "caution": "The crystal's structure or ground state is in some doubt; see the notes after the results.", "values": {"log_moment_slope_with_log_volume": null, "hydrostatic_bulk_modulus_GPa": 172}, "structure": {"cell": {"a": 4.007, "c": 15.634}, "sites": [["Pd", "1a", 0, 0, 0], ["Pd", "1b", 0, 0, 0.5], ["Pd", "2g", 0, 0, 0.2491], ["Pd", "4i", 0, 0.5, 0.1245], ["Pd", "4i", 0, 0.5, 0.376], ["Au", "1c", 0.5, 0.5, 0], ["Au", "2h", 0.5, 0.5, 0.2493], ["Sb", "1d", 0.5, 0.5, 0.5]], "relaxed_in": "r²SCAN", "starting_structure": "a calculated one from the Alexandria database"}, "ground_state": {"method": "r²SCAN", "program": "dft", "energy_above_hull_meV_per_atom": 17, "magnetic_order": "ferromagnetic", "kind_of_order_is_decided_in_this_method": false}, "notes_on_the_results": {"notes": ["With 2% less and more volume (steps of 0.02 in ln V), and the shape and atoms relaxed, in the same magnetic order, the pressure changes by +3.63 and −3.24 GPa, which is a bulk modulus of 172 GPa. Each 1% of volume changes a by 0.35% and c by 0.30%.", "The moments are too weak for a slope, at 0.046 μB per atom. From the squeezed cell to the stretched one, the integral of the spin density's size is 0.000, 0.046 and 0.070 μB per atom.", "The remaining notes are on the crystal's structure and ground state.", "The magnetic order is undecided, since the lowest states are too close to rank with confidence. DFT often gives a metal weak moments that the real one lacks, so this one's may not be real."]}, "run_times": {"this_property": ["r²SCAN relaxation in a fixed cell, 6 runs (16 atoms, 392 k-points, spin-polarised): from 27 s (2 steps) to 1.9 min (3 steps) on 16 vCPUs, summing to 7.1 min."]}}